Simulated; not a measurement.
{"formula": "Mg3AuIn", "space_group": "Pm-3m", "property": "Bader charges", "method": {"name": "r²SCAN, with Bader's analysis of the density", "program": "our DFT code", "known_error": "In our tests on over 100 crystals, our DFT code's and VASP's mean charges of an element differed by 0.01 e in the median, and by about 0.3 e at most, in perchlorates, where our DFT code's match a calculation with all the electrons."}, "notes": ["Sites are numbered by element in the order of the structure's list, and are given only where an element's atoms differ by 0.05 e or more.", "A Bader charge is not an oxidation state: in a salt it's usually smaller, and in an alloy it also counts how the atoms share the space.", "Our own script averages the atoms' charges, and gives any maximum of the density on a bond between two like atoms of a non-metal or metalloid to those atoms.", "Electrons between the atoms, as in an electride, count as an atom's unless the density has a maximum there.", "The values leave out spin–orbit coupling."], "structure": {"cell": {"a": 6.751}, "sites": [["Mg", "1a", 0, 0, 0], ["Mg", "8g", 0.2718, 0.2718, 0.2718], ["Au", "3c", 0, 0.5, 0.5], ["In", "3d", 0.5, 0, 0]], "relaxed_in": "r²SCAN", "starting_structure": "a calculated one from the Alexandria database"}, "values": {"mean_charges_e": {"Mg": 1.47, "Au": -2.75, "In": -1.67}, "charges_of_unlike_sites_e": {"Mg1": 1.1, "Mg2": 1.52}, "mean_basin_volumes_Å3": {"Mg": 7.6, "Au": 41.4, "In": 38.5}}, "ground_state": {"method": "r²SCAN", "program": "our DFT code", "energy_above_hull_meV_per_atom": 39, "magnetic_order": "none"}, "run_times": {"this_property": ["Our DFT code, r²SCAN single point with Bader charges (15 atoms, 500 k-points): 52 s on 4 vCPUs (Intel Xeon)."]}}